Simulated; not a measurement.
{"material": "amorphous Sn₆₅Hf₂₈Zn₇ oxide", "family": "amorphous oxide semiconductors", "design": {"base": "Sn", "second": "Zn", "second_percent": 7, "third": "Hf", "third_percent": 28, "fourth": null, "fourth_percent": 0}, "nominal_atomic_percent": {"Hf": 9.56, "O": 65.87, "Sn": 22.18, "Zn": 2.39}, "method": "One cell of this glass, which learned potentials quenched from the melt and DFT then relaxed. One cell's values scatter about the glass's. Springs kept the hot anions from pairing. So fast a quench leaves more disorder than a real glass has, and the composition may really crystallise or unmix. VASP then calculated the cells in r²SCAN+rVV10 at one k-point, without spin. A cell counts as relaxed if no force is over 0.15 eV/Å. A learned potential proposes how the ions follow a strain or a field, and directions in which it slides are pinned. That can leave one cell's modulus a fifth too high. The moduli are Voigt's averages, an upper bound. Neighbours are counted within 1.32 times the cation's usual distance to its three nearest anions, and their means are over the cations. The mean bond length averages each kind of bond's median. The formation energy is from the elements' crystals and molecules, whose runs had their own cutoff and k-meshes, with no correction. The electrons' responses are plain r²SCAN's. ε∞ is from our DFT code, by perturbation theory on a 3×3×3 mesh, with the cells as VASP had relaxed them. The ions' part of κ is VASP's, with Born charges from a finite field at one k-point. The spectrum is VASP's, of independent electrons on a 3×3×3 mesh, with the empty bands raised by HSE06's shift. Tauc's line is fitted where α is 30,000 to 200,000 per cm, and no gap is given where it ends well below the cells' lowest transitions. The index is at 633 nm, from our DFT code's ε∞, with that spectrum's dispersion.", "check_against_measurements": {"summary": "Against measurements on dense films and bulk glasses of oxides and oxynitrides, this method's mean error, and its root-mean-square error in a change, were: density 1% low and 5% (45 cases); Young's modulus 18% low and 21% (29 cases); index 1% high and 3% (34 cases); dielectric constant κ 3% low and 37% (76 cases); Tauc gap 13% low and 23% (31 cases, and 1 with no value). Over amorphous materials of all sorts, they were 1% high and 2% for 50 bond lengths, and 1% high and 13% for 53 coordination numbers. No formation energy or thermal conductivity was compared. Those cases had ε∞ from VASP's finite field at one k-point, so the index and κ with our DFT code's ε∞ haven't been compared with measurements.", "properties": {"density": {"bar": "met", "least_change_taken_as_resolved": "12%"}, "Young's modulus": {"bar": "missed, with an error in a change of 21% (23% among films), against a bar of 11% and 64% for predicting no change", "least_change_taken_as_resolved": "26%"}, "refractive index": {"bar": "missed, with an error in a change of 4.1% among films, against a bar of 3.5% and 19% for predicting no change", "least_change_taken_as_resolved": "7%"}, "dielectric constant κ": {"bar": "missed, with an error in a change of 37% (45% among films), against a bar of 15% and 90% for predicting no change", "least_change_taken_as_resolved": "57%"}, "mean bond length": {"bar": "missed, with an error in a change of 2.7% among films, against a bar of 2% and 22% for predicting no change", "least_change_taken_as_resolved": "4%"}, "mean coordination number": {"bar": "missed, with an error in a change of 13% (15% among films), against a bar of 10% and 69% for predicting no change", "least_change_taken_as_resolved": "17%"}}}, "atoms_in_the_cell": {"Hf": 10, "O": 66, "Sn": 22, "Zn": 2}, "density_g_per_cm3": 7.544, "youngs_modulus_gpa": 137.936, "mean_coordination": 6.029, "mean_bond_length_angstrom": 2.077, "formation_energy_ev_per_atom": -2.345, "static_dielectric_constant": 16.969, "refractive_index": 2.117, "tauc_gap_ev": 3.203, "bulk_modulus_gpa": 119.123, "shear_modulus_gpa": 52.768, "electronic_dielectric_constant": 4.325, "hse06_gap_between_levels_at_gamma_ev": 2.996, "failures": [], "structure_from_the_learned_potential": {"cubic_cell_side_angstrom": 10.741, "positions_angstrom": {"Hf": [[1.545, 6.613, 2.947], [9.858, 5.419, 8.083], [4.11, 9.192, 2.856], [2.354, 4.384, 9.008], [4.339, 4.026, 6.241], [0.963, 0.296, 2.26], [4.77, 8.746, 7.754], [6.978, 9.73, 4.539], [10.627, 2.175, 7.202], [1.063, 3.665, 4.711]], "O": [[10.494, 10.359, 0.744], [9.139, 9.239, 8.965], [1.342, 6.216, 8.509], [10.028, 6.419, 3.856], [9.121, 2.088, 5.943], [2.463, 10.672, 3.903], [0.69, 8.736, 4.813], [1.97, 0.519, 10.105], [2.95, 5.125, 7.093], [1.468, 2.639, 8.459], [5.334, 5.386, 5.091], [5.222, 2.237, 5.867], [2.359, 9.476, 1.668], [7.392, 2.725, 2.006], [1.387, 4.633, 2.628], [0.349, 4.16, 6.534], [7.293, 5.836, 2.861], [8.558, 4.806, 6.449], [7.546, 0.674, 10.726], [7.257, 0.935, 4.945], [10.059, 0.682, 3.238], [2.82, 8.489, 6.68], [1.435, 8.713, 9.761], [4.092, 8.035, 9.739], [0.981, 1.777, 5.493], [9.739, 6.773, 9.761], [9.765, 0.977, 8.757], [2.473, 6.526, 0.898], [9.461, 3.479, 8.507], [5.712, 8.215, 4.008], [5.023, 7.646, 1.714], [6.568, 8.91, 8.939], [3.288, 7.366, 3.537], [6.089, 9.712, 6.547], [0.998, 0.063, 7.572], [7.343, 3.487, 4.503], [5.036, 10.472, 4.083], [3.3, 0.507, 6.382], [9.925, 3.542, 3.725], [1.662, 5.754, 4.838], [9.255, 5.225, 1.374], [7.342, 0.118, 2.623], [6.17, 4.084, 7.324], [7.21, 3.637, 10.117], [0.514, 4.846, 10.143], [4.741, 10.307, 1.169], [4.111, 10.453, 8.857], [2.342, 3.563, 0.205], [6.615, 6.204, 0.032], [4.904, 2.339, 0.232], [8.611, 9.586, 6.072], [5.223, 6.902, 7.38], [8.142, 8.385, 0.891], [7.253, 1.4, 8.068], [3.111, 3.229, 4.759], [7.806, 6.897, 5.261], [4.181, 5.02, 9.68], [3.913, 2.916, 8.171], [8.653, 8.697, 3.554], [10.496, 6.971, 6.718], [0.179, 7.464, 1.637], [4.66, 1.995, 2.812], [9.859, 2.382, 0.639], [8.0, 6.407, 8.231], [1.726, 2.121, 2.178], [4.764, 4.915, 1.875]], "Sn": [[7.898, 7.65, 9.799], [1.805, 6.743, 6.575], [8.98, 7.162, 2.196], [8.559, 2.187, 9.823], [0.844, 6.929, 10.47], [3.977, 1.324, 4.608], [1.708, 10.158, 5.777], [6.092, 1.142, 1.361], [7.193, 2.493, 6.331], [0.15, 10.243, 9.504], [0.427, 3.725, 1.086], [7.354, 4.58, 1.134], [3.235, 9.692, 10.566], [8.53, 1.9, 3.668], [9.584, 8.021, 5.266], [2.863, 1.181, 8.305], [8.634, 5.007, 4.457], [7.726, 10.18, 7.818], [5.281, 6.388, 3.359], [4.507, 6.465, 0.217], [6.797, 5.956, 6.73], [3.616, 3.138, 1.59]], "Zn": [[8.642, 10.275, 1.271], [5.43, 3.475, 9.345]]}}, "structure_relaxed_by_dft": {"cubic_cell_side_angstrom": 10.711, "positions_angstrom": {"Hf": [[1.534, 6.623, 2.947], [9.827, 5.404, 8.037], [4.09, 9.174, 2.862], [2.34, 4.366, 9.004], [4.331, 4.018, 6.233], [0.967, 0.281, 2.265], [4.727, 8.746, 7.707], [6.972, 9.696, 4.533], [10.598, 2.144, 7.191], [1.075, 3.631, 4.675]], "O": [[10.469, 10.315, 0.746], [9.109, 9.21, 8.933], [1.321, 6.178, 8.481], [10.017, 6.405, 3.841], [9.105, 2.093, 5.917], [2.49, 10.643, 3.87], [0.687, 8.754, 4.747], [1.962, 0.52, 10.093], [2.946, 5.113, 7.09], [1.47, 2.627, 8.421], [5.32, 5.371, 5.075], [5.223, 2.226, 5.871], [2.332, 9.41, 1.672], [7.363, 2.71, 1.988], [1.399, 4.636, 2.636], [0.351, 4.12, 6.491], [7.273, 5.837, 2.863], [8.539, 4.79, 6.419], [7.514, 0.662, 10.677], [7.242, 0.937, 4.927], [10.041, 0.662, 3.254], [2.792, 8.489, 6.65], [1.43, 8.677, 9.717], [4.075, 8.013, 9.686], [0.989, 1.7, 5.47], [9.695, 6.737, 9.729], [9.738, 0.982, 8.75], [2.468, 6.515, 0.905], [9.441, 3.469, 8.484], [5.699, 8.194, 4.011], [5.001, 7.637, 1.709], [6.532, 8.889, 8.911], [3.286, 7.34, 3.553], [6.083, 9.697, 6.526], [0.973, 0.058, 7.559], [7.329, 3.486, 4.464], [5.047, 10.443, 4.072], [3.302, 0.486, 6.376], [9.918, 3.519, 3.684], [1.664, 5.728, 4.828], [9.213, 5.183, 1.387], [7.322, 0.107, 2.607], [6.157, 4.084, 7.307], [7.196, 3.649, 10.09], [0.519, 4.826, 10.142], [4.7, 10.283, 1.177], [4.115, 10.432, 8.852], [2.321, 3.513, 0.213], [6.589, 6.194, 0.027], [4.884, 2.331, 0.227], [8.611, 9.58, 6.069], [5.185, 6.901, 7.337], [8.107, 8.358, 0.879], [7.23, 1.412, 8.049], [3.109, 3.205, 4.767], [7.796, 6.903, 5.252], [4.168, 4.995, 9.666], [3.902, 2.917, 8.151], [8.635, 8.681, 3.532], [10.487, 6.966, 6.686], [0.162, 7.439, 1.624], [4.658, 1.994, 2.808], [9.826, 2.359, 0.659], [7.975, 6.392, 8.19], [1.7, 2.122, 2.23], [4.79, 4.888, 1.869]], "Sn": [[7.862, 7.631, 9.76], [1.822, 6.723, 6.56], [8.941, 7.139, 2.183], [8.532, 2.192, 9.81], [0.832, 6.904, 10.441], [4.002, 1.315, 4.607], [1.657, 10.21, 5.728], [6.065, 1.124, 1.349], [7.185, 2.501, 6.308], [0.144, 10.204, 9.481], [0.404, 3.719, 1.119], [7.293, 4.571, 1.148], [3.212, 9.65, 10.542], [8.501, 1.883, 3.635], [9.569, 8.018, 5.245], [2.871, 1.176, 8.293], [8.633, 4.99, 4.434], [7.694, 10.166, 7.807], [5.261, 6.38, 3.352], [4.494, 6.461, 0.206], [6.764, 5.959, 6.696], [3.612, 3.138, 1.594]], "Zn": [[8.615, 10.234, 1.256], [5.433, 3.462, 9.303]]}}, "run_times": ["r²SCAN response to a field in our DFT code, 4 runs (99 to 100 atoms): 32 to 38 s each on one H100."]}